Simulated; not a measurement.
{"material": "amorphous SiO₂/largely crystalline HfO₂ with an oxide layer of 75% Lu and 25% Ge", "family": "dipole layers between amorphous silica and largely crystalline hafnia", "design": {"dopant": "Ge", "codopant": "Lu", "share": 75}, "added_cations_1e14_per_cm2": {"Ge": 1.81, "Lu": 5.44}, "method": "Learned potentials made this structure. NEP89 quenched the two films, and PET-MAD relaxed them, and then, with every mass set to 25 u, melted the middle of the stack at 5000 K, held it at 3200 K for 4.5 ps, cooled it to 1400 K in 9 ps and then to 100 K, and relaxed it. r²SCAN at 500 eV (PAW, Γ point, dipole correction) then relaxed it for up to 12 steps, towards 0.12 eV/Å. Atoms tagged 0 stayed where the potentials put them, and those tagged 2 moved as one body. The undoped stacks' and crystalline oxides' values were calculated beforehand in the DFT code, with the same PAW files. A threshold shift is the vacuum step of a blank, which is the same stack with a layer of HfO₂, less this stack's.", "check_against_measurements": "This method missed its check: for six elements, differences between mean shifts were 0.32 V off, where 0.25 was allowed and predicting no change gives 0.44. That supports a large change's direction, and not its size. The other quantities are unchecked. No measured shift was compared for Ge. No measured shift was compared for Lu.", "limits": "There is no silicon channel, gate metal or fixed charge, and the layer was put at the interface by hand. The potentials have no explicit long-range electrostatics. PET-MAD's energies favour large dipoles more than r²SCAN's do, so it probably exaggerates differences between layers. The slab's free faces can set its gap. The melt's height is fixed by an assumed volume for each oxide, which the added thickness mostly repeats.", "note": "This is one small glass. Its step scatters from glass to glass by 0.6 to 1.2 V, depending on the layer, so only the mean of many is a prediction. A state's shares are as the DFT code divides it among the atoms, and another division would give other shares.", "zero_of_the_shifts": "The blank only adds HfO₂ to HfO₂, which should shift nothing, yet its vacuum step lies 0.26 ± 0.05 V from that of the stack with no layer, for an unknown cause. So the zero of these shifts is unsure by about that much, and those from the blank were mostly more negative than the measured ones. This layer's mean shift is negative from the blank and positive from the stack with no layer, so the calculation doesn't show which way it moves a threshold.", "threshold_shift_of_all_cells_V": {"mean": -0.256, "standard_error": 0.082, "cells": 127, "mean_from_the_stack_with_no_layer": 0.015}, "r2SCAN": {"vacuum_step_hafnia_less_silica_eV": -1.639, "slab_gap_eV": 3.965, "highest_filled_state_shares": {"Si": 0.0, "O": 0.91, "Hf": 0.03, "Lu": 0.06, "Ge": 0.0}, "lowest_empty_state_shares": {"Si": 0.01, "O": 0.46, "Hf": 0.49, "Lu": 0.03, "Ge": 0.02}, "threshold_shift_V": 0.246, "largest_force_left_eV_per_angstrom": 0.055, "dopants": {"Ge": {"effective_coordination_number": 3.88, "oxygen_bond_angstrom": 1.765, "share_of_its_oxygens_on_Si": 0.25, "share_of_its_oxygens_on_Hf": 0.62}, "Lu": {"effective_coordination_number": 5.26, "oxygen_bond_angstrom": 2.207, "share_of_its_oxygens_on_Si": 0.23, "share_of_its_oxygens_on_Hf": 0.77}}, "Si_O_Si_bridges": 44, "oxygens_on_one_Si": 8, "O_O_bonds": 0}, "structure_from_the_learned_potentials": {"cell_angstrom": [10.5, 10.5, 29.0], "elements": "Si O O O O O O O O O Si Si O Si O O O O O Si O O Si Si Si O O Si O O O O O Si Si Si Si O O O Si O Si O O Si O Si O O O O O O O Si Si O O Si O Si Si O O Si O O O O O Si Hf Hf O Hf Hf O O O Hf O Hf O O O O O O O O O O O Hf Hf O O O O O O O O O O O Hf O O O Hf O Hf Hf O Hf O O Hf O Hf Hf O O Hf O O Hf O O Hf Hf O Hf O O O Hf O Hf O O Hf Lu O O Lu O O Lu O O O Ge Ge O Lu Lu O Lu O O O O", "tags": "010010000000111110100001100110100011110101010110101010110010011000011110111212122212222222211122112221121221121212111212122211122111212111121221111111111111111111111", "positions_angstrom": [[1.001, 0.464, 6.251], [0.727, 9.347, 10.3], [0.733, 9.462, 5.624], [10.414, 1.648, 5.91], [2.494, 9.527, 12.382], [9.079, 9.995, 8.588], [3.467, 5.588, 7.463], [7.79, 6.24, 5.263], [2.524, 7.428, 5.638], [0.857, 7.606, 7.576], [3.625, 1.691, 6.715], [9.263, 5.832, 5.846], [7.937, 0.8, 12.337], [3.995, 9.802, 12.968], [6.955, 8.768, 17.538], [8.787, 3.151, 12.659], [8.076, 4.705, 14.585], [1.061, 4.887, 7.813], [7.35, 8.403, 15.002], [0.24, 6.236, 8.206], [2.949, 3.075, 7.201], [9.174, 3.035, 7.942], [0.988, 7.881, 5.973], [9.012, 4.664, 13.249], [3.501, 2.911, 10.458], [4.939, 6.402, 5.315], [7.831, 2.153, 5.885], [0.69, 2.333, 10.871], [10.436, 6.304, 9.786], [4.55, 7.909, 7.395], [4.779, 2.031, 9.961], [6.599, 3.22, 7.942], [0.977, 0.293, 7.857], [2.572, 4.368, 8.076], [7.574, 2.256, 11.846], [0.068, 10.419, 9.198], [9.578, 5.123, 10.499], [7.187, 9.128, 10.46], [10.41, 6.859, 5.253], [5.074, 8.745, 12.249], [3.802, 6.824, 6.43], [7.692, 2.455, 10.24], [9.294, 2.764, 6.319], [8.26, 4.809, 9.609], [5.089, 1.95, 6.047], [5.606, 8.717, 10.698], [3.175, 4.244, 9.578], [7.906, 3.385, 8.92], [2.142, 2.076, 10.198], [3.947, 0.714, 7.948], [5.506, 2.991, 18.179], [9.305, 6.053, 7.47], [10.262, 1.252, 10.075], [6.349, 5.993, 7.425], [0.079, 3.843, 10.62], [4.728, 2.458, 13.03], [7.565, 9.588, 8.919], [6.233, 4.165, 5.488], [0.788, 2.0, 12.417], [6.339, 5.727, 5.818], [6.504, 0.295, 8.693], [4.982, 0.622, 9.163], [1.045, 8.91, 11.883], [2.498, 0.951, 5.803], [7.126, 8.416, 7.9], [6.422, 2.822, 6.356], [9.533, 4.225, 5.593], [9.006, 5.632, 11.952], [5.522, 7.364, 9.751], [3.712, 3.258, 12.021], [4.6, 9.848, 10.073], [5.906, 7.376, 8.13], [2.053, 0.396, 19.21], [8.419, 5.319, 19.26], [10.295, 2.625, 15.962], [8.796, 6.99, 23.318], [5.517, 8.508, 19.022], [1.792, 8.244, 21.734], [4.234, 6.878, 19.226], [1.795, 0.27, 21.928], [3.545, 9.657, 22.217], [5.295, 8.245, 21.736], [5.89, 9.518, 15.85], [0.048, 5.84, 23.742], [3.545, 3.034, 23.689], [8.795, 5.518, 21.932], [0.045, 8.28, 23.69], [5.293, 2.994, 21.732], [7.041, 3.032, 23.688], [7.044, 8.283, 23.693], [3.546, 0.594, 23.742], [0.622, 4.971, 17.288], [3.564, 4.33, 20.064], [9.332, 6.586, 16.177], [3.545, 4.405, 22.217], [0.045, 9.655, 22.22], [6.629, 6.475, 18.638], [4.458, 9.512, 17.505], [0.046, 3.032, 23.687], [7.044, 0.593, 23.747], [1.795, 2.995, 21.732], [6.921, 9.436, 20.071], [10.0, 8.885, 17.088], [3.546, 5.843, 23.745], [2.404, 7.095, 16.885], [8.794, 8.245, 21.736], [5.297, 0.269, 21.928], [0.378, 7.102, 17.56], [6.44, 0.864, 15.912], [5.294, 5.519, 21.929], [10.014, 4.066, 19.873], [7.044, 9.655, 22.222], [3.259, 4.627, 17.588], [1.796, 6.99, 23.316], [5.595, 2.053, 19.884], [9.316, 7.1, 18.977], [9.665, 4.507, 16.055], [8.794, 0.268, 21.933], [4.039, 9.572, 14.61], [5.296, 1.74, 23.316], [5.551, 5.036, 16.606], [8.795, 1.741, 23.317], [5.294, 6.99, 23.318], [7.043, 5.844, 23.742], [4.974, 7.402, 15.922], [2.507, 7.595, 19.881], [2.744, 5.731, 14.226], [0.046, 0.593, 23.743], [1.796, 1.742, 23.316], [1.291, 6.144, 19.337], [10.494, 0.007, 20.105], [3.703, 5.877, 15.976], [7.044, 4.406, 22.217], [3.564, 9.38, 20.127], [0.046, 4.406, 22.217], [9.927, 0.178, 15.228], [6.797, 4.341, 20.087], [9.297, 0.983, 17.989], [9.5, 1.885, 19.86], [1.798, 5.52, 21.926], [1.776, 4.192, 18.915], [3.541, 8.284, 23.688], [8.794, 2.994, 21.734], [5.095, 4.985, 18.723], [7.038, 6.676, 16.413], [10.491, 5.102, 13.976], [0.961, 7.771, 14.894], [6.099, 2.901, 16.09], [8.223, 4.443, 17.471], [4.452, 0.853, 12.795], [9.473, 8.61, 15.004], [7.526, 1.565, 19.784], [3.767, 1.323, 19.549], [1.606, 0.446, 17.113], [10.448, 1.018, 16.661], [1.272, 6.488, 13.739], [4.693, 2.955, 14.558], [2.707, 9.114, 16.327], [8.758, 9.303, 18.816], [10.334, 9.421, 12.839], [9.781, 0.933, 13.256], [1.601, 8.78, 18.611], [1.086, 2.224, 19.064], [6.204, 2.839, 12.438], [1.171, 7.257, 12.153]]}, "structure_after_r2SCAN": {"cell_angstrom": [10.5, 10.5, 29.0], "elements": "Si O O O O O O O O O Si Si O Si O O O O O Si O O Si Si Si O O Si O O O O O Si Si Si Si O O O Si O Si O O Si O Si O O O O O O O Si Si O O Si O Si Si O O Si O O O O O Si Hf Hf O Hf Hf O O O Hf O Hf O O O O O O O O O O O Hf Hf O O O O O O O O O O O Hf O O O Hf O Hf Hf O Hf O O Hf O Hf Hf O O Hf O O Hf O O Hf Hf O Hf O O O Hf O Hf O O Hf Lu O O Lu O O Lu O O O Ge Ge O Lu Lu O Lu O O O O", "tags": "010010000000111110100001100110100011110101010110101010110010011000011110111212122212222222211122112221121221121212111212122211122111212111121221111111111111111111111", "positions_angstrom": [[1.001, 0.464, 6.251], [0.787, 9.214, 10.145], [0.733, 9.462, 5.624], [10.414, 1.648, 5.91], [2.502, 9.398, 12.226], [9.079, 9.995, 8.588], [3.467, 5.588, 7.463], [7.79, 6.24, 5.263], [2.524, 7.428, 5.638], [0.857, 7.606, 7.576], [3.625, 1.691, 6.715], [9.263, 5.832, 5.846], [7.904, 0.709, 12.234], [3.98, 9.693, 12.846], [7.096, 8.409, 17.208], [8.77, 3.072, 12.547], [8.106, 4.631, 14.453], [1.061, 4.887, 7.813], [7.483, 8.058, 14.683], [0.24, 6.236, 8.206], [2.949, 3.075, 7.201], [9.174, 3.035, 7.942], [0.988, 7.881, 5.973], [9.031, 4.575, 13.12], [3.492, 2.888, 10.417], [4.939, 6.402, 5.315], [7.831, 2.153, 5.885], [0.7, 2.317, 10.849], [10.426, 6.304, 9.776], [4.55, 7.909, 7.395], [4.775, 2.0, 9.96], [6.599, 3.22, 7.942], [0.977, 0.293, 7.857], [2.572, 4.368, 8.076], [7.538, 2.184, 11.81], [0.083, 10.362, 9.174], [9.571, 5.106, 10.448], [7.203, 9.092, 10.442], [10.41, 6.859, 5.253], [5.107, 8.666, 12.191], [3.802, 6.824, 6.43], [7.652, 2.444, 10.216], [9.294, 2.764, 6.319], [8.238, 4.817, 9.582], [5.089, 1.95, 6.047], [5.631, 8.667, 10.656], [3.183, 4.242, 9.573], [7.906, 3.385, 8.92], [2.127, 2.07, 10.126], [3.947, 0.714, 7.948], [5.655, 2.578, 17.93], [9.305, 6.053, 7.47], [10.286, 1.133, 10.165], [6.349, 5.993, 7.425], [0.053, 3.806, 10.552], [4.654, 2.356, 12.981], [7.565, 9.588, 8.919], [6.233, 4.165, 5.488], [0.816, 2.012, 12.397], [6.339, 5.727, 5.818], [6.504, 0.295, 8.693], [4.982, 0.599, 9.155], [1.112, 8.695, 11.695], [2.498, 0.951, 5.803], [7.126, 8.416, 7.9], [6.422, 2.822, 6.356], [9.533, 4.225, 5.593], [8.986, 5.614, 11.891], [5.533, 7.312, 9.737], [3.693, 3.212, 11.981], [4.618, 9.802, 10.043], [5.906, 7.376, 8.13], [2.141, 0.029, 18.879], [8.581, 5.036, 19.015], [10.444, 2.323, 15.665], [8.932, 6.568, 22.975], [5.669, 8.084, 18.696], [1.928, 7.823, 21.391], [4.379, 6.467, 18.908], [1.931, -0.152, 21.586], [3.68, 9.235, 21.875], [5.43, 7.823, 21.393], [5.978, 9.11, 15.543], [0.184, 5.419, 23.399], [3.68, 2.612, 23.346], [8.931, 5.096, 21.589], [0.181, 7.858, 23.348], [5.429, 2.572, 21.39], [7.177, 2.611, 23.345], [7.18, 7.861, 23.35], [3.682, 0.172, 23.399], [0.802, 4.65, 16.965], [3.7, 3.941, 19.75], [9.505, 6.3, 15.917], [3.681, 3.984, 21.875], [0.181, 9.233, 21.877], [6.8, 6.146, 18.369], [4.584, 9.044, 17.191], [0.181, 2.61, 23.344], [7.18, 0.171, 23.404], [1.931, 2.573, 21.39], [7.03, 9.072, 19.744], [10.166, 8.604, 16.776], [3.681, 5.421, 23.402], [2.582, 6.687, 16.589], [8.93, 7.823, 21.393], [5.433, -0.153, 21.585], [0.518, 6.782, 17.262], [6.438, 0.496, 15.553], [5.43, 5.098, 21.586], [10.18, 3.72, 19.581], [7.18, 9.234, 21.879], [3.425, 4.217, 17.283], [1.932, 6.568, 22.973], [5.715, 1.559, 19.579], [9.485, 6.811, 18.684], [9.83, 4.19, 15.81], [8.93, -0.153, 21.59], [4.062, 9.349, 14.44], [5.431, 1.318, 22.973], [5.731, 4.676, 16.406], [8.93, 1.319, 22.975], [5.43, 6.568, 22.975], [7.179, 5.422, 23.399], [5.128, 6.978, 15.504], [2.662, 7.218, 19.524], [2.844, 5.403, 13.926], [0.181, 0.171, 23.4], [1.932, 1.32, 22.973], [1.435, 5.778, 19.023], [10.63, -0.331, 19.761], [3.863, 5.454, 15.659], [7.179, 3.984, 21.874], [3.722, 8.967, 19.8], [0.182, 3.984, 21.874], [9.944, -0.091, 14.925], [6.973, 3.994, 19.772], [9.4, 0.68, 17.645], [9.64, 1.556, 19.505], [1.933, 5.098, 21.583], [1.944, 3.836, 18.591], [3.677, 7.862, 23.345], [8.93, 2.573, 21.391], [5.276, 4.608, 18.46], [7.211, 6.283, 16.051], [10.569, 4.899, 13.753], [1.136, 7.538, 14.643], [6.156, 2.535, 15.86], [8.433, 4.137, 17.247], [4.358, 0.766, 12.715], [9.587, 8.316, 14.704], [7.674, 1.157, 19.473], [3.87, 0.92, 19.234], [1.718, 0.119, 16.784], [10.576, 0.707, 16.337], [1.411, 6.234, 13.501], [4.566, 2.849, 14.514], [2.758, 8.738, 16.052], [8.861, 8.997, 18.454], [10.358, 9.151, 12.614], [9.836, 0.706, 12.973], [1.748, 8.427, 18.272], [1.218, 1.868, 18.716], [6.18, 2.708, 12.496], [1.322, 7.054, 11.935]]}, "run_times": ["melt and quench of 2 cells with the learned potential PET-MAD, 64 runs (165 atoms): 2,014 to 6,081 s each on 4 vCPUs (AMD EPYC, Intel Xeon).", "r²SCAN relaxation, 128 runs (165 atoms): 111 to 1,196 s each on 16 vCPUs (AMD EPYC, Intel Xeon).", "HSE06 single point, 4 runs (165 atoms): 721 to 975 s each on 16 vCPUs (AMD EPYC, Intel Xeon)."]}